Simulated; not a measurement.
{"formula": "Li5PaS5", "space_group": "C2/m", "property": "electric field gradients and quadrupole couplings", "method": {"name": "r²SCAN", "program": "dft", "known_error": "In our tests on 74 crystals, 83 quadrupole couplings of various elements lay typically 10% from the measured ones, and within 25% four times in five, though small ones can be far off."}, "notes": ["The gradients are for atoms at rest. Vzz is the tensor's principal value of largest size. A coupling is the size of eQVzz/h, for the isotope's tabulated quadrupole moment Q (Stone, IAEA, INDC(NDS)-0833, 2021). A site's number counts its element's sites in the structure's order. The gradients are calculated with harder PAW data than usual, which can change the gradients at elements other than Pa by about a tenth.", "Spin–orbit coupling is left out, which can move the gradients at and beside Pa. In our tests it moved some heavy elements' by next to nothing, and Bi's in Bi₂Se₃ by over half.", "The remaining notes are on the crystal's structure and ground state.", "Few compounds of Pa have been made, so a missing competing phase is likelier than usual.", "The gap in r²SCAN is typically 20 to 30% too narrow, by our tests.", "With spin–orbit coupling a gap in r²SCAN is usually too narrow, so it needn't be nearer the real one than the gap without."], "caution": "Some of these results are doubtful; see the notes after them.", "values": {"sites": {"Li1": {"Vzz_1e21_V_per_m2": 0.24, "asymmetry": 0.66, "isotope": "7Li", "quadrupole_coupling_size_MHz": 0.234, "highest_NQR_line_MHz": 0.125}, "Li2": {"Vzz_1e21_V_per_m2": 0.053, "asymmetry": 0.25, "isotope": "7Li", "quadrupole_coupling_size_MHz": 0.051, "highest_NQR_line_MHz": 0.026}, "Li3": {"Vzz_1e21_V_per_m2": 0.039, "asymmetry": 0.19, "isotope": "7Li", "quadrupole_coupling_size_MHz": 0.038, "highest_NQR_line_MHz": 0.019}, "Pa": {"Vzz_1e21_V_per_m2": 13.8, "asymmetry": 0.25, "Vzz_axis": "along b (towards a neighbouring S)"}, "S1": {"Vzz_1e21_V_per_m2": -1.23, "asymmetry": 0.5, "isotope": "33S", "quadrupole_coupling_size_MHz": 2.06, "highest_NQR_line_MHz": 1.07}, "S2": {"Vzz_1e21_V_per_m2": 2.21, "asymmetry": 0.94, "isotope": "33S", "quadrupole_coupling_size_MHz": 3.71, "highest_NQR_line_MHz": 2.11}, "S3": {"Vzz_1e21_V_per_m2": -2.37, "asymmetry": 0.29, "isotope": "33S", "quadrupole_coupling_size_MHz": 3.97, "highest_NQR_line_MHz": 2.01}}}, "structure": {"cell": {"a": 12.16, "b": 5.299, "c": 7.405, "beta": 110.03}, "sites": [["Li", "2a", 0, 0, 0], ["Li", "4i", 0.3034, 0, 0.1745], ["Li", "4i", 0.3094, 0, 0.6341], ["Pa", "2c", 0, 0, 0.5], ["S", "2d", 0, 0.5, 0.5], ["S", "4i", 0.1512, 0, 0.3187], ["S", "4i", 0.1695, 0, 0.8292]], "relaxed_in": "r²SCAN", "starting_structure": "a calculated one from the Open Quantum Materials Database"}, "ground_state": {"method": "r²SCAN", "program": "dft", "energy_above_hull_meV_per_atom": 33, "magnetic_order": "none"}, "notes_on_the_results": {"notes": ["Where the asymmetry is near 1, Vzz's sign and axis say little."]}, "run_times": {"this_property": ["r²SCAN single point with electric field gradients (11 atoms, 200 k-points, 800 eV cutoff): 69 s on 4 vCPUs (Intel Xeon)."]}}